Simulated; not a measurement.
{"step": "Al(iPr-amd)* → Al* + iPr-amd*", "abbreviations": {"iPr-amd": "N,N'-diisopropylacetamidinate, C8H17N2"}, "face": "NiAl(100)", "about": "Part of a network of reactions for the thermal atomic layer deposition of NiAl on itself. The slab was cut from the crystal at rev-vdW-DF2's lattice (a = 2.881 Å), and is 8.6 Å thick, with its lowest 57% of atoms held and Al outermost. In rev-vdW-DF2 its surface energy is 26% above that of the lowest face that was tried, (110), at chemical potentials midway between those of the film's equilibria with its two neighbouring solids. In rev-vdW-DF2's tests of this slab with Cl, CO and an adatom, a finer k-mesh than the energies' moved an energy of adsorption by up to 0.02 eV (1.4%), a wider cell (where the site was the same) by 0.007 eV (0.4%), and more held layers by 0.03 eV (1.9%), where the percentages are of those energies' mean size.", "method": "Plane-wave PAW DFT in our DFT code. rev-vdW-DF2 made the structures and vibrations, from starts that learned potentials proposed, and r²SCAN+rVV10, optB88-vdW and RPBE are single points on those structures. optB88-vdW is close kin to rev-vdW-DF2, so their agreement shows little, and RPBE has no dispersion, so it binds large fragments too weakly. A star marks what is adsorbed. Each fragment is alone in its cell on a clean face, where a film that grows is crowded and rough. Energies are electronic, with no zero-point energy unless they say so. The slab is Al72Ni54, with its lowest 72 atoms held, in a cell of 1.49 nm² by 27.5 Å, with a dipole correction. Its k-mesh is 2×2 shifted for structures and 3×3 shifted for energies, which are extrapolated from a Gaussian smearing of 0.2 eV. Each energy had a search for lower electronic states. rev-vdW-DF2's also tested for a magnet, and the other methods have spin only where it found one. Wavenumbers are with the slab held still, so by the reduced mass the stretch of a bond to one of its atoms is too low, by up to about half where that atom is much the lighter. Reactants and products are each at their lowest found, and apart, from runs that aren't among those timed here. Atoms count as bonded within 1.22 times the sum of their covalent radii plus 0.1 Å, and hollows of different stacking aren't told apart.", "search": "The learned potential PET-MAD began 32 scans, and refined the lowest, which it also tried at 24 other places. Another learned potential climbed from 32 copies of the lowest tops. DFT tried 1 of the lowest paths, and a lower one may exist. Moves between sites and conformers are taken to be faster than the step. One calculator jumped between all these structures, which is the likely cause of any warning on its trajectory's energy.", "known_errors": ["Against 15 barriers of small molecules on Ru, Rh, Ir and NiAl, derived from measurements (three are those of functionals that match molecular beams, one of them RPBE), the mean absolute error was 0.41 eV (46% of the mean size) in rev-vdW-DF2, 0.50 (55%) in r²SCAN+rVV10, 0.35 (39%) in optB88-vdW and 0.16 (18%) in RPBE. On average rev-vdW-DF2 put the 7 from the gas 0.56 eV (77%) too low, the 5 splittings on the surface 0.29 eV (31%) too low and the 3 recombinations 0.28 eV (22%) too high. In rev-vdW-DF2, 29 differences between them of over 0.2 eV (0.87 on average) were 58% off, and 86% had the right sign. So rev-vdW-DF2 missed our pass mark (0.2 eV and 25%, with differences under 50% off and 85% right in sign). RPBE met it. Trends between faces are barely tested. No measured case had a halogen, a precursor or a large ligand, or was on Mo or a silicide.", "In all 26 whole reactions that were checked against tabulated enthalpies (of metal halides, carbonyls and RuO₄), all four methods put the way from the gaseous precursor to the film too far uphill, by a mean 1.6 to 1.9 eV a molecule (47% to 57% of the mean size). Their spread doesn't show this error, and how it's shared among the steps is unknown.", "A random 162 steps were searched again on PET-MAD alone, about three times as hard and from another seed. In rev-vdW-DF2 its top was over 0.1 eV lower (about 14% of a typical barrier) in 24, and that much higher in 11. Only 10 of the lower ones were converged saddles that lead to the products, and those were at most 0.5 eV lower.", "As a test of the program alone, VASP made r²SCAN+rVV10 single points on the same structures for 1099 steps of smaller fragments without spin. Its barriers differed from our DFT code's by a mean 0.004 eV (0.6% of their mean size), and by at most 0.03."], "outcome": "The top is a saddle that was converged on DFT's forces, with a negative curvature along its mode. DFT relaxations from its two sides gave the structures before and after it. Those could stop at 0.05 eV/Å, so either may be a shelf and no true minimum.", "top_above_the_reactants_eV": {"rev-vdW-DF2": 0.63, "r²SCAN+rVV10": 0.72, "optB88-vdW": 0.66, "RPBE": 0.25, "range": "0.47 eV, 83% of their mean size (0.09 eV without RPBE)"}, "reaction_energy_eV": {"rev-vdW-DF2": -0.66, "r²SCAN+rVV10": -0.7, "optB88-vdW": -0.67, "RPBE": -1.21, "range": "0.55 eV, 68% of their mean size (0.04 eV without RPBE)", "signs": "agree"}, "rates": {"about": "By transition-state theory, at kT/h over the highest in free energy of the top and the two sides, with no tunnelling, diffusion or count of equivalent paths. Where two fragments meet, a constant is per site, and is to be multiplied by both coverages. The adsorbate's atoms vibrate harmonically on a rigid slab, with imaginary modes and those under 50 cm⁻¹ raised to that, which understates the entropy of what is loosely bound.", "°C": [200, 300, 400], "forward": {"rev-vdW-DF2_zero_point_change_to_the_top_eV": 0.03, "rev-vdW-DF2_prefactor_over_the_top_at_300_°C_per_s": "2.7e+13", "log10_rate_constant_per_s": {"rev-vdW-DF2": [6.4, 7.6, 8.5], "r²SCAN+rVV10": [5.4, 6.9, 7.9], "optB88-vdW": [6.1, 7.4, 8.3], "RPBE": [10.5, 11.0, 11.4], "range": [5.1, 4.1, 3.5], "range_without_RPBE": [1.0, 0.7, 0.6]}}, "backward": {"rev-vdW-DF2_zero_point_change_to_the_top_eV": -0.03, "rev-vdW-DF2_prefactor_over_the_top_at_300_°C_per_s": "1.6e+12", "log10_rate_constant_per_s": {"rev-vdW-DF2": [-1.3, 1.1, 2.8], "r²SCAN+rVV10": [-2.6, 0.0, 1.9], "optB88-vdW": [-1.6, 0.8, 2.5], "RPBE": [-3.0, -0.4, 1.5], "range": [1.7, 1.5, 1.3], "range_without_RPBE": [1.3, 1.1, 0.9]}}}, "in_rev-vdW-DF2": {"apart": {"Al(iPr-amd)*": "Al to 4 Al; C to 1 Al; N to 1 Al; N to 2 Al", "Al*": "Al to 4 Al", "iPr-amd*": "N to 1 Al (×2)"}, "along_the_path": {"before": {"eV_against_the_top_on_the_structures_mesh": 0.0, "parting_Al1–N7_Å": 2.21, "bonded": "Al to 4 Al; N to 1 Al (×2)"}, "top": {"eV_against_the_top_on_the_structures_mesh": 0.0, "parting_Al1–N7_Å": 2.34, "bonded": "Al to 4 Al; N to 1 Al (×2)"}, "after": {"eV_against_the_top_on_the_structures_mesh": -0.15, "parting_Al1–N7_Å": 3.17, "bonded": "Al to 4 Al; N to 1 Al (×2)"}}, "at_the_top": {"bonds_to_the_slab_Å": {"Al1–Al(s)": [2.58, 2.64, 2.67, 2.73], "N7–Al(s)": [2.02], "N18–Al(s)": [2.0]}, "own_bonds_Å": {"C2–C6": 1.51, "Al1–N7": 2.34, "C6–N7": 1.39, "N7–C8": 1.52, "C8–C10": 1.53, "C8–C14": 1.53, "C6–N18": 1.32, "N18–C19": 1.5, "C19–C21": 1.54, "C19–C25": 1.53}, "bader_charge_e": "not given, as its basins were doubtful", "work_function_eV": {"clean": 4.24, "with_it": 3.31}, "largest_move_of_a_slab_atom_Å": 0.16, "wavenumbers_cm-1": "13i 43 68 76 100 117 135 143 156 157 175 190 197 209 219 222 235 246 254 323 337 381 383 425 441 486 566 592 695 755 789 860 887 893 910 916 940 961 994 1007 1090 1094 1103 1119 1136 1145 1232 1276 1278 1337 1342 1350 1351 1364 1367 1373 1411 1414 1418 1425 1433 1436 1442 1444 1452 1456 1492 2802 2857 2905 2919 2925 2942 2961 2975 2982 2988 2999 3000 3006 3012 3020 3025 3123", "structure_Å": "Al1 0.00 0.00 1.70; C2 2.49 1.21 4.17; H3 1.43 0.97 4.29; H4 3.06 0.54 4.84; H5 2.65 2.23 4.50; C6 2.88 1.01 2.72; N7 2.30 -0.09 2.08; C8 2.52 -1.41 2.81; H9 2.30 -2.14 2.01; C10 1.58 -1.76 3.96; H11 1.83 -1.26 4.90; H12 0.53 -1.55 3.71; H13 1.65 -2.85 4.13; C14 3.98 -1.60 3.22; H15 4.68 -1.29 2.42; H16 4.24 -1.04 4.13; H17 4.16 -2.67 3.43; N18 3.67 1.85 2.08; C19 4.39 2.94 2.81; H20 4.98 3.42 2.00; C21 3.52 4.08 3.39; H22 4.04 5.03 3.22; H23 3.35 3.99 4.47; H24 2.55 4.15 2.88; C25 5.43 2.39 3.79; H26 4.97 1.95 4.69; H27 6.06 1.64 3.30; H28 6.08 3.22 4.12; Al(s) 0.12 1.99 0.05; Al(s) -2.03 -0.11 0.01; Al(s) 0.09 -2.13 0.09; Al(s) 2.18 -0.17 0.06; Al(s) 4.11 1.87 0.13"}}, "notes": ["Whatever has over nine atoms other than H is in a wider cell than the rest. Each energy is taken against its own cell's clean slab."], "run_times": ["a search for a fragment's poses with the learned potential PET-MAD (154 atoms): 2,279 s on 16 vCPUs (Intel Xeon).", "a search for a step's saddles with the learned potential PET-MAD (154 atoms): 3,219 s on 16 vCPUs (Intel Xeon).", "rev-vdW-DF2 search for a saddle and its ends in our DFT code, with the learned potential PET-MAD choosing the steps (154 atoms): 748 s on 16 vCPUs (AMD EPYC).", "rev-vdW-DF2 relaxation of a slab in our DFT code (126 atoms): 69 s on 16 vCPUs (Intel Xeon).", "rev-vdW-DF2 single point on a slab in our DFT code, with a search for lower electronic states, 3 runs (126 to 154 atoms): 41 to 939 s each on 16 vCPUs (AMD EPYC).", "r²SCAN+rVV10 single point on a slab in our DFT code, with a search for lower electronic states, 2 runs (126 to 154 atoms): 311 to 352 s each on 16 vCPUs (AMD EPYC, Intel Xeon).", "optB88-vdW single point on a slab in our DFT code, with a search for lower electronic states, 2 runs (126 to 154 atoms): 78 to 259 s each on 16 vCPUs (AMD EPYC, Intel Xeon).", "RPBE single point on a slab in our DFT code, with a search for lower electronic states, 2 runs (126 to 154 atoms): 196 to 213 s each on 16 vCPUs (Intel Xeon).", "searches for saddles and their ends with a learned potential, and not DFT (154 atoms): 26 s on one shared H100.", "rev-vdW-DF2 force constants of an adsorbate by finite differences in our DFT code, 5 runs (154 atoms): 870 to 2,218 s each on 16 vCPUs (AMD EPYC, Intel Xeon)."]}